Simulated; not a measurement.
{"formula": "TiNi9Sb2", "space_group": "P4/mmm", "property": "Bader charges", "method": {"name": "r²SCAN, with Bader's analysis of the density", "program": "our DFT code", "known_error": "In our tests on over 100 crystals, our DFT code's and VASP's mean charges of an element differed by 0.01 e in the median, and by about 0.3 e at most, in perchlorates, where our DFT code's match a calculation with all the electrons."}, "notes": ["Sites are numbered by element in the order of the structure's list, and are given only where an element's atoms differ by 0.05 e or more.", "A Bader charge is not an oxidation state: in a salt it's usually smaller, and in an alloy it also counts how the atoms share the space.", "Our own script averages the atoms' charges, and gives any maximum of the density on a bond between two like atoms of a non-metal or metalloid to those atoms.", "Electrons between the atoms, as in an electride, count as an atom's unless the density has a maximum there.", "The values leave out spin–orbit coupling."], "structure": {"cell": {"a": 3.663, "c": 10.895}, "sites": [["Ti", "1a", 0, 0, 0], ["Ni", "1c", 0.5, 0.5, 0], ["Ni", "2e", 0, 0.5, 0.5], ["Ni", "2h", 0.5, 0.5, 0.3309], ["Ni", "4i", 0, 0.5, 0.1583], ["Sb", "2g", 0, 0, 0.3294]], "relaxed_in": "r²SCAN", "starting_structure": "a calculated one from the Alexandria database"}, "values": {"mean_charges_e": {"Ti": 1.46, "Ni": -0.23, "Sb": 0.3}, "charges_of_unlike_sites_e": {"Ni1": -0.4, "Ni2": -0.1, "Ni3": -0.12, "Ni4": -0.3}, "mean_basin_volumes_Å3": {"Ti": 8.9, "Ni": 11.7, "Sb": 16.2}}, "ground_state": {"method": "r²SCAN", "program": "our DFT code", "energy_above_hull_meV_per_atom": 31, "magnetic_order": "none"}, "run_times": {"this_property": ["Our DFT code, r²SCAN single point with Bader charges (12 atoms, 588 k-points): 44 s on 4 vCPUs (AMD EPYC)."]}}